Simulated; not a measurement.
{"formula": "CaRu2Ga2C", "space_group": "P4/mmm", "property": "Mössbauer parameters", "of": {"nucleus": "99Ru"}, "method": {"name": "r²SCAN", "program": "dft", "known_error": "In our tests its isomer shifts missed 11 measured ones by 0.06 mm/s on average, of a range of 1.9."}, "notes": ["The parameters are for atoms at rest. Velocities are for the γ ray of 89.4 keV. The coupling is eQVzz, for the excited level's tabulated quadrupole moment Q of +231 mb (Stone, IAEA, INDC(NDS)-0833, 2021).", "The isomer shift is against Ru metal, from the density at the nucleus by a straight line that is fitted to the measured shifts of 11 sites. Four of those are complex ions, which we calculated in salts of our own choice. We haven't compared this nucleus's calculated couplings with measured ones."], "structure": {"cell": {"a": 4.069, "c": 5.605}, "sites": [["Ca", "1a", 0, 0, 0], ["Ru", "2e", 0, 0.5, 0.5], ["Ga", "2h", 0.5, 0.5, 0.2214], ["C", "1b", 0, 0, 0.5]], "relaxed_in": "r²SCAN", "starting_structure": "a calculated one from the Alexandria database"}, "values": {"sites": {"Ru": {"isomer_shift_mm_per_s": -0.36, "quadrupole_coupling_mm_per_s": -0.44, "Vzz_1e21_V_per_m2": -5.73, "asymmetry": 0.26, "Vzz_axis": "at right angles to c (towards a neighbouring C)"}}}, "ground_state": {"method": "r²SCAN", "program": "dft", "energy_above_hull_meV_per_atom": 0, "magnetic_order": "none"}, "notes_on_the_results": {"notes": ["By Löwdin's projections, Ru's d orbitals hold 7.29 electrons, and dxy + dx²−y² − (dxz + dyz)/2 − dz² is +0.52, with z along the axis of Vzz. These counts move charge from anions to cations, so they compare only between sites with like neighbours, and to about 0.03 electron. A positive imbalance makes Vzz more positive, but uneven p orbitals, which aren't counted, often outweigh it."]}, "run_times": {"this_property": ["r²SCAN single point with electric field gradients (6 atoms, 4,000 k-points): 12 s on 16 vCPUs (AMD EPYC).", "r²SCAN single point with electric field gradients (6 atoms, 1,936 k-points): 17 s on 4 vCPUs (AMD EPYC).", "r²SCAN single point (6 atoms, 864 k-points): 16 s on 4 vCPUs (AMD EPYC).", "Together these used 5.4 vCPU-minutes."]}}